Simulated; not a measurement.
{"formula": "SrAu4Ga2Sn", "space_group": "R-3m", "property": "Mössbauer parameters", "of": {"nucleus": "119Sn"}, "method": {"name": "r²SCAN", "program": "dft", "known_error": "In our tests its isomer shifts missed 27 measured ones by 0.12 mm/s on average, and its splittings were typically a quarter off, and too large for tin(II)."}, "notes": ["The parameters are for atoms at rest. Velocities are for the γ ray of 23.87 keV. The splitting has the sign of eQVzz, for the excited level's tabulated quadrupole moment Q of −132 mb (Stone, IAEA, INDC(NDS)-0833, 2021).", "The isomer shift is against CaSnO₃ or SnO₂, from the density at the nucleus by a straight line that is fitted to the measured shifts of 27 sites. How well it ranks similar crystals hasn't been tested.", "Spin–orbit coupling is left out, which can move the gradients at and beside Au and Sn. In our tests it moved some heavy elements' by next to nothing, and Bi's in Bi₂Se₃ by over half."], "structure": {"cell": {"a": 4.364, "c": 31.548}, "sites": [["Sr", "3a", 0, 0, 0], ["Au", "6c", 0, 0, 0.1209], ["Au", "6c", 0, 0, 0.3998], ["Ga", "6c", 0, 0, 0.2527], ["Sn", "3b", 0, 0, 0.5]], "relaxed_in": "r²SCAN", "starting_structure": "a calculated one from the Alexandria database"}, "values": {"sites": {"Sn": {"isomer_shift_mm_per_s": 2.27, "quadrupole_splitting_mm_per_s": -0.01, "Vzz_1e21_V_per_m2": 0.16, "asymmetry": 0, "Vzz_axis": "along c (towards a neighbouring Au)"}}}, "ground_state": {"method": "r²SCAN", "program": "dft", "energy_above_hull_meV_per_atom": 92, "magnetic_order": "none"}, "notes_on_the_results": {"notes": ["By Löwdin's projections, Sn's valence shell holds 1.67 s and 2.74 p electrons, of which the p orbital along the axis of Vzz holds 0.93 electrons, and the two across it 0.90 each on average. These counts move charge from anions to cations, so they compare only between sites with like neighbours, and to about 0.03 electron. In our tests an imbalance of under 0.2 electron followed the gradient poorly. In a few test crystals an s electron was worth about +3.6 mm/s of shift, and a p electron −0.4."]}, "run_times": {"this_property": ["r²SCAN single point with electric field gradients, 2 runs (8 atoms): 13 s (1,250 k-points) and 22 s (2,700 k-points) on 16 vCPUs (AMD EPYC).", "r²SCAN single point (8 atoms, 675 k-points): 29 s on 4 vCPUs (AMD EPYC).", "Together these used 11 vCPU-minutes."]}}